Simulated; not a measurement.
{"step": "IrCl3* + Si* → IrCl2* + SiCl*", "face": "Ir(111)", "about": "Part of a network of reactions for the thermal atomic layer deposition of Ir on itself. The slab was cut from the crystal at rev-vdW-DF2's lattice (a = 3.859 Å), and is 11.1 Å thick, with its lowest 67% of atoms held. In rev-vdW-DF2's tests of this slab with Cl, CO and an adatom, a finer k-mesh than the energies' moved an energy of adsorption by up to 0.02 eV (1.0%), a wider cell (where the site was the same) by 0.05 eV (2.3%), and more held layers by 0.06 eV (2.9%), where the percentages are of those energies' mean size.", "method": "Plane-wave PAW DFT in our DFT code. rev-vdW-DF2 made the structures and vibrations, from starts that learned potentials proposed, and r²SCAN+rVV10, optB88-vdW and RPBE are single points on those structures. optB88-vdW is close kin to rev-vdW-DF2, so their agreement shows little, and RPBE has no dispersion, so it binds large fragments too weakly. A star marks what is adsorbed. Each fragment is alone in its cell on a clean face, where a film that grows is crowded and rough. Energies are electronic, with no zero-point energy unless they say so. The slab is Ir96, with its lowest 64 atoms held, in a cell of 1.03 nm² by 30 Å, with a dipole correction. Its k-mesh is 2×2 shifted for structures and 3×3 shifted for energies, which are extrapolated from a Gaussian smearing of 0.2 eV. Each energy had a search for lower electronic states. rev-vdW-DF2's also tested for a magnet, and the other methods have spin only where it found one. Wavenumbers are with the slab held still, so by the reduced mass the stretch of a bond to one of its atoms is too low, by up to about half where that atom is much the lighter. Reactants and products are each at their lowest found, and apart, from runs that aren't among those timed here. For a metal complex that any cycle doses, a whole silane, H2, O2, O3 and N2O, that is only among the forms in which it lands from the gas. Atoms count as bonded within 1.22 times the sum of their covalent radii plus 0.1 Å, and hollows of different stacking aren't told apart.", "search": "The learned potential PET-MAD began 18 scans and 40 guesses with the bonds half made, and refined the lowest, which it also tried at 24 other places. Another learned potential climbed from 32 copies of the lowest tops. DFT tried 2 of the lowest paths, and a lower one may exist. Moves between sites and conformers are taken to be faster than the step. One calculator jumped between all these structures, which is the likely cause of any warning on its trajectory's energy.", "known_errors": ["Against 15 barriers of small molecules on Ru, Rh, Ir and NiAl, derived from measurements (three are those of functionals that match molecular beams, one of them RPBE), the mean absolute error was 0.41 eV (46% of the mean size) in rev-vdW-DF2, 0.50 (55%) in r²SCAN+rVV10, 0.35 (39%) in optB88-vdW and 0.16 (18%) in RPBE. On average rev-vdW-DF2 put the 7 from the gas 0.56 eV (77%) too low, the 5 splittings on the surface 0.29 eV (31%) too low and the 3 recombinations 0.28 eV (22%) too high. In rev-vdW-DF2, 29 differences between them of over 0.2 eV (0.87 on average) were 58% off, and 86% had the right sign. So rev-vdW-DF2 missed our pass mark (0.2 eV and 25%, with differences under 50% off and 85% right in sign). RPBE met it. Trends between faces are barely tested. No measured case had a halogen, a precursor or a large ligand, or was on Mo or a silicide.", "In all 26 whole reactions that were checked against tabulated enthalpies (of metal halides, carbonyls and RuO₄), all four methods put the way from the gaseous precursor to the film too far uphill, by a mean 1.6 to 1.9 eV a molecule (47% to 57% of the mean size). Their spread doesn't show this error, and how it's shared among the steps is unknown.", "A random 162 steps were searched again on PET-MAD alone, about three times as hard and from another seed. In rev-vdW-DF2 its top was over 0.1 eV lower (about 14% of a typical barrier) in 24, and that much higher in 11. Only 10 of the lower ones were converged saddles that lead to the products, and those were at most 0.5 eV lower.", "As a test of the program alone, VASP made r²SCAN+rVV10 single points on the same structures for 1099 steps of smaller fragments without spin. Its barriers differed from our DFT code's by a mean 0.004 eV (0.6% of their mean size), and by at most 0.03."], "outcome": "The top is a saddle that was converged on DFT's forces, with a negative curvature along its mode. DFT relaxations from its two sides gave the structures before and after it. Those could stop at 0.05 eV/Å, so either may be a shelf and no true minimum.", "top_above_the_reactants_eV": {"rev-vdW-DF2": 0.04, "r²SCAN+rVV10": 0.03, "optB88-vdW": 0.06, "RPBE": 0.05, "range": "0.03 eV, of values near zero (0.03 eV without RPBE)"}, "reaction_energy_eV": {"rev-vdW-DF2": -0.8, "r²SCAN+rVV10": -0.86, "optB88-vdW": -0.82, "RPBE": -1.17, "range": "0.37 eV, 41% of their mean size (0.06 eV without RPBE)", "signs": "agree"}, "rates": {"about": "By transition-state theory, at kT/h over the highest in free energy of the top and the two sides, with no tunnelling, diffusion or count of equivalent paths. Where two fragments meet, a constant is per site, and is to be multiplied by both coverages. The adsorbate's atoms vibrate harmonically on a rigid slab, with imaginary modes and those under 50 cm⁻¹ raised to that, which understates the entropy of what is loosely bound.", "°C": [200, 300, 400], "forward": {"rev-vdW-DF2_zero_point_change_to_the_top_eV": -0.01, "rev-vdW-DF2_prefactor_over_the_top_at_300_°C_per_s": "2.1e+12", "log10_rate_constant_per_s": {"rev-vdW-DF2": [12.0, 12.1, 12.1], "r²SCAN+rVV10": [12.1, 12.2, 12.2], "optB88-vdW": [11.7, 11.9, 11.9], "RPBE": [11.9, 12.0, 12.0], "range": [0.4, 0.3, 0.3], "range_without_RPBE": [0.4, 0.3, 0.3]}}, "backward": {"rev-vdW-DF2_zero_point_change_to_the_top_eV": 0.0, "rev-vdW-DF2_prefactor_over_the_top_at_300_°C_per_s": "2.2e+11", "log10_rate_constant_per_s": {"rev-vdW-DF2": [2.4, 3.9, 5.0], "r²SCAN+rVV10": [1.9, 3.5, 4.7], "optB88-vdW": [1.9, 3.6, 4.7], "RPBE": [-1.6, 0.7, 2.3], "range": [4.0, 3.2, 2.7], "range_without_RPBE": [0.5, 0.4, 0.3]}}}, "in_rev-vdW-DF2": {"apart": {"IrCl3*": "Ir to 2 Ir; Cl to 1 Ir (×2)", "Si*": "Si to 3 Ir", "IrCl2*": "Ir to 3 Ir; Cl to 1 Ir", "SiCl*": "Si to 3 Ir"}, "along_the_path": {"before": {"eV_against_the_top_on_the_structures_mesh": -0.29, "parting_Ir1–Cl2_Å": 2.28, "forming_Cl2–Si5_Å": 3.94, "bonded": "Ir to 2 Ir; Cl to 1 Ir (×2); Si to 3 Ir"}, "top": {"eV_against_the_top_on_the_structures_mesh": 0.0, "parting_Ir1–Cl2_Å": 2.38, "forming_Cl2–Si5_Å": 2.77, "bonded": "Ir to 2 Ir; Cl to 1 Ir (×2); Si to 3 Ir"}, "after": {"eV_against_the_top_on_the_structures_mesh": -0.51, "parting_Ir1–Cl2_Å": 3.38, "forming_Cl2–Si5_Å": 2.07, "bonded": "Ir to 3 Ir; Cl to 1 Ir (×2); Si to 3 Ir"}}, "at_the_top": {"bonds_to_the_slab_Å": {"Ir1–Ir(s)": [2.6, 2.81], "Cl3–Ir(s)": [2.41], "Cl4–Ir(s)": [2.41], "Si5–Ir(s)": [2.37, 2.4, 2.4]}, "own_bonds_Å": {"Ir1–Cl2": 2.38, "Ir1–Cl3": 2.32, "Ir1–Cl4": 2.34, "Ir1–Si5": 2.41}, "bader_charge_e": 0.39, "bader_charges_e": {"Ir1": 0.22, "Cl2": -0.41, "Cl3": -0.32, "Cl4": -0.33, "Si5": 1.23}, "work_function_eV": {"clean": 5.75, "with_it": 5.81}, "d_band_centre_of_the_bonded_atoms_when_clean_eV": -2.13, "largest_move_of_a_slab_atom_Å": 0.13, "wavenumbers_cm-1": "94i 43 63 77 100 123 136 220 230 238 275 280 288 294 352", "structure_Å": "Ir1 0.00 0.00 2.35; Cl2 -0.57 -1.18 4.34; Cl3 -1.98 1.21 2.41; Cl4 2.22 -0.74 2.46; Si5 -0.63 -2.26 1.78; Ir(s) -0.71 -0.70 -0.05; Ir(s) 0.67 1.57 0.11; Ir(s) -2.10 1.61 0.04; Ir(s) 2.10 -0.79 0.05; Ir(s) -2.11 -3.15 0.12; Ir(s) 0.72 -3.19 0.07"}}, "notes_on_the_results": {"doubts": ["IrCl2* is 0.15 eV higher in rev-vdW-DF2 in the lowest pose found with no bond past the usual limit.", "The minimum just before the top, with the reactants side by side, lies 0.21 eV below them apart, so the barrier from there is that much higher."]}, "run_times": ["a search for a fragment's poses with the learned potential PET-MAD (100 atoms): 907 s on 16 vCPUs (AMD EPYC).", "a search for a step's saddles with the learned potential PET-MAD (101 atoms): 1,354 s on 16 vCPUs (AMD EPYC).", "rev-vdW-DF2 search for a saddle and its ends in our DFT code, with the learned potential PET-MAD choosing the steps (101 atoms): 1,056 s on 16 vCPUs (AMD EPYC).", "rev-vdW-DF2 relaxation of a slab in our DFT code (96 atoms): 58 s on 16 vCPUs (AMD EPYC).", "rev-vdW-DF2 single point on a slab in our DFT code, with a search for lower electronic states, 3 runs (96 to 101 atoms): 37 to 2,138 s each on 16 vCPUs (AMD EPYC, Intel Xeon).", "r²SCAN+rVV10 single point on a slab in our DFT code, with a search for lower electronic states, 2 runs (96 to 101 atoms): 276 to 295 s each on 16 vCPUs (AMD EPYC).", "optB88-vdW single point on a slab in our DFT code, with a search for lower electronic states, 2 runs (96 to 101 atoms): 70 to 281 s each on 16 vCPUs (AMD EPYC, Intel Xeon).", "RPBE single point on a slab in our DFT code, with a search for lower electronic states, 2 runs (96 to 101 atoms): 52 to 74 s each on 16 vCPUs (AMD EPYC).", "searches for saddles and their ends with a learned potential, and not DFT (101 atoms): 18 s on one shared H100.", "rev-vdW-DF2 force constants of an adsorbate by finite differences in our DFT code (101 atoms): 912 s on 16 vCPUs (AMD EPYC)."]}